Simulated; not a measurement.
{"formula": "NaAgGa2Cl8", "space_group": "P-3", "property": "refractive index and optical absorption", "method": {"name": "r²SCAN+rVV10 by independent particles, moved to HSE06's gap, without excitons, local fields, phonons or spin–orbit coupling", "program": "dft", "known_error": "In our tests on 54 crystals with direct gaps over 1.2 eV, it missed the refractive index measured below the gap by 3% on average, while Abbe numbers were about a quarter too high, and absorption near the edge was often only half the measured."}, "notes": ["The onsets rest on HSE06's gap, which is too narrow in such halides, and leave out excitons, which lower a real edge and so take back part of that error. In our tests on five, that gap lay from 1.5 eV under the measured edge of absorption to 0.3 above it.", "The remaining notes are on the crystal's structure and ground state.", "r²SCAN+rVV10 puts Cu's and Ag's filled d levels too high, so such a compound's gap is typically 1 to 2 eV too narrow, and can close."], "structure": {"cell": {"a": 6.263, "c": 9.139}, "sites": [["Na", "1a", 0, 0, 0], ["Ag", "1b", 0, 0, 0.5], ["Ga", "2d", "1/3", "2/3", 0.2413], ["Cl", "2d", "1/3", "2/3", 0.003], ["Cl", "6g", -0.0006, 0.3349, 0.3128]], "relaxed_in": "r²SCAN+rVV10", "starting_structure": "a calculated one from the Alexandria database"}, "values": {"refractive_index_at_long_wavelengths": 1.73, "electronic_permittivity": 3.01, "refractive_index_at_589_nm": 1.76, "birefringence_at_long_wavelengths": 0.003, "birefringence_at_589_nm": 0.003, "abbe_number": 39, "onset_of_direct_absorption_at_1_per_μm_eV": 5.13, "onset_above_band_gap_eV": 0.64, "onset_of_direct_absorption_at_10_per_μm_eV": 5.65, "direct_absorption_at_589_nm_per_μm": 0, "efficiency_of_an_ideal_solar_cell_0.5_μm_thick_by_direct_absorption_percent": 0.0}, "ground_state": {"method": "r²SCAN+rVV10", "program": "dft", "energy_above_hull_meV_per_atom": 50, "magnetic_order": "none"}, "notes_on_the_results": {"notes": ["Every transition is moved up by 1.05 eV, which makes the least direct gap 4.57 eV, as in HSE06. The band gap in HSE06 is 4.49 eV, and without phonons nothing is absorbed between the two.", "The transition across r²SCAN+rVV10's least direct gap, at Γ, is forbidden or nearly so: its Kane energy 2|p|²/m is under 0.01 eV. The first transition at that point whose mean Kane energy is 1 eV or more lies 1.20 eV higher.", "Direct absorption that is under 1 per μm, but can still matter in a thick piece, begins at the least direct gap of 4.57 eV.", "Some polarisation reaches 1 per μm at 5.04 eV, and at 5.21 eV all of them do, a spread of 0.16 eV. By axis, it is first reached at 5.21 eV across c and 5.04 eV along c.", "Up to 12 eV, the mean ε₂, smoothed by 0.1 eV, has peaks of 1.2 at 5.8 eV, 3.5 at 7.8 eV and 5.3 at 9.9 eV."]}, "run_times": {"this_property": ["HSE06 single point with band energies (12 atoms, 18 k-points, bands at 2 k-points): 15 s on 16 vCPUs (Intel Xeon).", "r²SCAN+rVV10 single point with independent-particle optics (12 atoms, 75 k-points, 112 bands, k·p interpolation between the k-points): 19 s on 4 vCPUs (AMD EPYC).", "r²SCAN+rVV10 single point with independent-particle optics (12 atoms, 75 k-points, 1 k-point for the optics, 29 empty bands): 13 s on 4 vCPUs (AMD EPYC).", "Together these used 6.1 vCPU-minutes."]}}